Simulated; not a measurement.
{"material": "amorphous Zr₀.₇Nb₀.₃O₁.₃₁N₀.₅₆ on 4H-SiC", "family": "amorphous insulators on GaN and silicon carbide", "design": {"channel": "4H-SiC", "host": "Zr", "guest": "Nb", "share": 0.3, "nitrogen": 0.3}, "what": "one cell of amorphous Zr₀.₇Nb₀.₃O₁.₃₁N₀.₅₆", "formula": "Nb11Zr26N21O48", "method": "Quenched from the melt with the learned potential PET-MAD, which also gave the vibrations, and relaxed with its cell in r²SCAN (our DFT code). The gap with vibrations is from one snapshot, so its difference from the gap at rest is noisy. A gap is at Γ. It passes over one filled level for every 20 anions, and up to as many empty ones that are spread over fewer than ten atoms. The optical permittivity is from r²SCAN in VASP.", "check_against_measurements": {"summary": "Barriers for holes were compared with 18 photoemission values from three groups, mostly of simple oxides on GaN. A change of insulator within one group's values was 0.63 eV off, against 1.03 eV for predicting no change, but among the metal oxides alone it was hardly better than predicting no change. Barriers for electrons failed the same check (1.6 eV off, no better than no change), and oxynitrides, the interface's own dipole and the other properties are unchecked.", "properties": {"barrier for holes": {"bar": "missed, with an error in a change of 0.63 eV, where 0.5 was allowed and predicting no change gives 1.03", "least_change_taken_as_resolved": "0.65 eV"}}, "failed": {"barrier for electrons": "an error in a change of 1.63 eV, against a bar of 0.50 and 1.60 for predicting no change"}}, "known_limit": "Against 12 measured cases on GaN and SiC, ten of this method's conduction edges were within about 0.8 eV, as often high as low. MgO's was about 3 eV too low, and that of an oxide of Al and Ti 1.5 eV too high. So a change in the barrier for electrons between insulators was no better than predicting none.", "caveats": ["By our own rule, a cell is partly crystallised if its cations' strongest Bragg peak is over half a perfect crystal's. Glassy ones have 0.15 to 0.4 of it, and some lie between.", "The hybrid's gaps of these glasses can miss those of real films by about 2 eV either way. Silica's is 9.9 eV against a measured 8.9 (Afanas'ev and Stesmans, 2000), and MgO's barriers on GaN are 2.3 eV for holes and 0.1 for electrons, against a measured 1.2 and 2.8 (Supardan and colleagues, 2019)."], "quench_ps": 13.8, "partly_crystallised": false, "density_g_cm3": 5.377, "optical_permittivity_zz": 6.016, "gap_ev": {"r2scan": 2.506, "hse06": 3.28, "dielectric_dependent_pbe0": 3.39, "dielectric_dependent_pbe0_with_vibrations": 3.374}, "cations": {"Nb": {"anions_around": 5.909, "median_bond_angstrom": 2.007}, "Zr": {"anions_around": 6.769, "median_bond_angstrom": 2.183}}, "largest_force_left_ev_angstrom": 0.036, "structure_from_learned_potential": {"lattice_angstrom": [[11.154, 0.0, 0.0], [0.0, 11.154, 0.0], [0.0, 0.0, 11.154]], "sites_fractional": [["O", 0.2264, 0.2044, 0.5688], ["Zr", 0.4295, 0.809, 0.8372], ["O", 0.0251, 0.5793, 0.3708], ["O", 0.4862, 0.0928, 0.6323], ["Nb", 0.4809, 0.8161, 0.2252], ["Nb", 0.9605, 0.2124, 0.7623], ["Nb", 0.6953, 0.565, 0.5223], ["Zr", 0.8783, 0.4807, 0.3013], ["Zr", 0.0929, 0.8639, 0.7726], ["Zr", 0.9367, 0.707, 0.0147], ["O", 0.7739, 0.3556, 0.1866], ["N", 0.4349, 0.9141, 0.0789], ["O", 0.9855, 0.5182, 0.9519], ["O", 0.7322, 0.4368, 0.9428], ["O", 0.5817, 0.7208, 0.8927], ["O", 0.3827, 0.9023, 0.6823], ["O", 0.7404, 0.9253, 0.7116], ["Zr", 0.7677, 0.7394, 0.2362], ["O", 0.5819, 0.1666, 0.1602], ["O", 0.5354, 0.4126, 0.7407], ["O", 0.0249, 0.0824, 0.8702], ["N", 0.5634, 0.6737, 0.1737], ["N", 0.0632, 0.0952, 0.3466], ["Zr", 0.7135, 0.3463, 0.7806], ["O", 0.5441, 0.9554, 0.8487], ["N", 0.9101, 0.8882, 0.9179], ["O", 0.2524, 0.8396, 0.8788], ["O", 0.2375, 0.3028, 0.315], ["N", 0.129, 0.7011, 0.0632], ["N", 0.5756, 0.2064, 0.8624], ["N", 0.8737, 0.9001, 0.4122], ["O", 0.8056, 0.6661, 0.8691], ["Zr", 0.2102, 0.1508, 0.918], ["Zr", 0.4219, 0.3436, 0.8973], ["Zr", 0.6188, 0.2938, 0.2787], ["O", 0.4474, 0.8258, 0.3967], ["O", 0.1827, 0.7526, 0.6599], ["N", 0.9163, 0.0372, 0.1431], ["O", 0.112, 0.2833, 0.8288], ["Zr", 0.5225, 0.0721, 0.0215], ["O", 0.5117, 0.4845, 0.007], ["Zr", 0.9211, 0.5601, 0.7602], ["O", 0.1342, 0.8916, 0.2456], ["O", 0.1532, 0.4234, 0.5086], ["N", 0.7314, 0.1655, 0.3729], ["O", 0.9381, 0.6757, 0.6084], ["O", 0.6907, 0.7265, 0.5665], ["Zr", 0.7951, 0.0175, 0.2948], ["Nb", 0.2563, 0.8254, 0.0589], ["O", 0.9472, 0.3369, 0.391], ["Zr", 0.1101, 0.6059, 0.5485], ["Zr", 0.72, 0.8442, 0.8824], ["Nb", 0.3085, 0.0609, 0.6427], ["N", 0.3344, 0.2383, 0.7748], ["O", 0.0143, 0.424, 0.1679], ["Zr", 0.18, 0.575, 0.9041], ["Zr", 0.3325, 0.8, 0.5361], ["O", 0.0047, 0.9163, 0.6204], ["Zr", 0.4966, 0.2672, 0.6003], ["N", 0.0975, 0.517, 0.7207], ["N", 0.7654, 0.4863, 0.6523], ["Zr", 0.0982, 0.2512, 0.4461], ["Zr", 0.2073, 0.3631, 0.6881], ["O", 0.3619, 0.392, 0.5782], ["N", 0.8172, 0.5734, 0.1272], ["N", 0.3204, 0.4939, 0.7927], ["Zr", 0.838, 0.8348, 0.5786], ["Nb", 0.643, 0.0919, 0.7572], ["O", 0.9467, 0.7517, 0.2022], ["O", 0.6627, 0.896, 0.2555], ["Nb", 0.423, 0.5397, 0.6652], ["O", 0.8993, 0.248, 0.0034], ["O", 0.2044, 0.028, 0.7714], ["Zr", 0.6591, 0.5995, 0.0129], ["Nb", 0.0831, 0.0522, 0.1807], ["O", 0.8986, 0.3716, 0.7864], ["Nb", 0.1735, 0.3595, 0.1563], ["Zr", 0.35, 0.4306, 0.3922], ["Zr", 0.1248, 0.6902, 0.258], ["N", 0.2443, 0.9716, 0.5135], ["N", 0.2618, 0.4334, 0.0277], ["N", 0.8047, 0.1499, 0.8093], ["O", 0.2483, 0.5275, 0.2612], ["Nb", 0.8791, 0.0485, 0.9693], ["O", 0.1869, 0.9891, 0.0383], ["N", 0.3239, 0.7381, 0.2038], ["Zr", 0.8081, 0.2665, 0.4987], ["N", 0.1372, 0.206, 0.0975], ["N", 0.6767, 0.2299, 0.6322], ["O", 0.4887, 0.2823, 0.4213], ["O", 0.5353, 0.5191, 0.5163], ["Nb", 0.8728, 0.4036, 0.0424], ["O", 0.4708, 0.4373, 0.2546], ["O", 0.7851, 0.6238, 0.3763], ["O", 0.7266, 0.4107, 0.4094], ["O", 0.3123, 0.6009, 0.5229], ["Zr", 0.3931, 0.5648, 0.1305], ["O", 0.3767, 0.1829, 0.002], ["O", 0.7509, 0.7775, 0.0558], ["Zr", 0.0784, 0.9306, 0.4372], ["O", 0.348, 0.6735, 0.9715], ["O", 0.451, 0.7023, 0.6849], ["O", 0.0419, 0.7049, 0.8481], ["O", 0.1607, 0.7581, 0.4311], ["O", 0.7088, 0.0108, 0.9829], ["N", 0.9722, 0.2083, 0.5941]]}, "structure_after_r2scan": {"lattice_angstrom": [[11.31, 0.111, 0.012], [0.111, 11.227, -0.103], [0.012, -0.103, 10.839]], "sites_fractional": [["O", 0.2165, 0.1947, 0.5744], ["Zr", 0.4306, 0.8168, 0.8574], ["O", 0.0271, 0.5771, 0.3635], ["O", 0.4904, 0.0881, 0.6319], ["Nb", 0.4769, 0.809, 0.2271], ["Nb", 0.9627, 0.221, 0.7732], ["Nb", 0.6976, 0.5619, 0.5241], ["Zr", 0.8776, 0.4867, 0.2892], ["Zr", 0.0687, 0.8949, 0.7947], ["Zr", 0.9345, 0.7081, 0.0153], ["O", 0.7805, 0.3571, 0.1739], ["N", 0.4267, 0.9035, 0.0602], ["O", 0.9739, 0.5329, 0.9458], ["O", 0.7246, 0.439, 0.9479], ["O", 0.5837, 0.7273, 0.8961], ["O", 0.3832, 0.9024, 0.6958], ["O", 0.7453, 0.9294, 0.7083], ["Zr", 0.7723, 0.7577, 0.2484], ["O", 0.6073, 0.1457, 0.1695], ["O", 0.5352, 0.4069, 0.7412], ["O", 0.0211, 0.0761, 0.8614], ["N", 0.5571, 0.6698, 0.1739], ["N", 0.0719, 0.0919, 0.3566], ["Zr", 0.711, 0.3403, 0.7869], ["O", 0.5517, 0.9575, 0.8492], ["N", 0.9132, 0.8949, 0.918], ["O", 0.2321, 0.8259, 0.8758], ["O", 0.2428, 0.3027, 0.3168], ["N", 0.1267, 0.7034, 0.0539], ["N", 0.5795, 0.2025, 0.8686], ["N", 0.8288, 0.8942, 0.394], ["O", 0.8002, 0.67, 0.8634], ["Zr", 0.216, 0.1552, 0.9358], ["Zr", 0.4259, 0.3401, 0.9008], ["Zr", 0.6298, 0.2996, 0.2721], ["O", 0.4489, 0.8085, 0.4053], ["O", 0.1952, 0.7236, 0.6731], ["N", 0.9056, 0.046, 0.1511], ["O", 0.1161, 0.2805, 0.8373], ["Zr", 0.5265, 0.0629, 0.0227], ["O", 0.511, 0.4877, 0.9974], ["Zr", 0.9185, 0.5617, 0.7546], ["O", 0.1353, 0.8905, 0.2422], ["O", 0.1568, 0.4216, 0.5089], ["N", 0.7333, 0.1816, 0.3771], ["O", 0.9382, 0.6677, 0.5948], ["O", 0.6965, 0.7144, 0.5952], ["Zr", 0.7579, 0.0339, 0.2788], ["Nb", 0.2469, 0.8281, 0.0658], ["O", 0.9477, 0.3395, 0.3852], ["Zr", 0.1101, 0.6011, 0.5449], ["Zr", 0.7221, 0.8427, 0.8795], ["Nb", 0.3147, 0.0639, 0.6583], ["N", 0.3402, 0.2297, 0.7714], ["O", 0.0144, 0.4287, 0.1524], ["Zr", 0.1881, 0.6355, 0.8496], ["Zr", 0.3354, 0.7906, 0.5476], ["O", 0.0022, 0.9083, 0.6168], ["Zr", 0.4995, 0.2617, 0.5928], ["N", 0.0916, 0.5147, 0.7184], ["N", 0.7777, 0.4616, 0.6381], ["Zr", 0.0994, 0.2565, 0.4437], ["Zr", 0.208, 0.3589, 0.6922], ["O", 0.3628, 0.383, 0.5766], ["N", 0.8184, 0.5777, 0.1251], ["N", 0.3168, 0.4884, 0.7913], ["Zr", 0.8344, 0.8296, 0.567], ["Nb", 0.6464, 0.0907, 0.752], ["O", 0.9497, 0.7534, 0.2063], ["O", 0.6347, 0.9, 0.2455], ["Nb", 0.4218, 0.5344, 0.6664], ["O", 0.9136, 0.2433, 0.9984], ["O", 0.2117, 0.0299, 0.7888], ["Zr", 0.6593, 0.6025, 0.0166], ["Nb", 0.0737, 0.0547, 0.186], ["O", 0.8926, 0.378, 0.8155], ["Nb", 0.1776, 0.363, 0.1575], ["Zr", 0.3556, 0.4298, 0.3897], ["Zr", 0.1235, 0.6872, 0.254], ["N", 0.2515, 0.9651, 0.5214], ["N", 0.2843, 0.3989, 0.0334], ["N", 0.8057, 0.1557, 0.8089], ["O", 0.2454, 0.524, 0.252], ["Nb", 0.8734, 0.058, 0.9719], ["O", 0.179, 0.9917, 0.0388], ["N", 0.3184, 0.7374, 0.2041], ["Zr", 0.8128, 0.2887, 0.5045], ["N", 0.1333, 0.2032, 0.1119], ["N", 0.6759, 0.2255, 0.6305], ["O", 0.4932, 0.2826, 0.4116], ["O", 0.542, 0.5134, 0.5204], ["Nb", 0.882, 0.4058, 0.0235], ["O", 0.4741, 0.4421, 0.2507], ["O", 0.7842, 0.6313, 0.3802], ["O", 0.7271, 0.4201, 0.3958], ["O", 0.321, 0.5915, 0.5164], ["Zr", 0.3906, 0.5611, 0.1223], ["O", 0.3847, 0.172, 0.0074], ["O", 0.7537, 0.7841, 0.0608], ["Zr", 0.0985, 0.9301, 0.4446], ["O", 0.3492, 0.6753, 0.9656], ["O", 0.4436, 0.6955, 0.6982], ["O", 0.023, 0.7197, 0.831], ["O", 0.1655, 0.7534, 0.4345], ["O", 0.7129, 0.0112, 0.9835], ["N", 0.973, 0.2309, 0.6024]]}, "run_times": ["r²SCAN and HSE06 on the channel's crystal in our DFT code (8 atoms): 8 s on 16 vCPUs (Intel Xeon).", "melt, quench and vibrations of the glass with PET-MAD, 6 runs (106 atoms): 2,060 to 2,138 s each on 4 vCPUs (AMD EPYC).", "r²SCAN relaxation of the glass in our DFT code, 6 runs (106 atoms): 208 to 1,317 s each on 16 vCPUs (AMD EPYC, Intel Xeon).", "levels of the glass in our DFT code, once with HSE06 and twice with dielectric-dependent PBE0, 6 runs (106 atoms): 224 to 548 s each on 16 vCPUs (AMD EPYC, Intel Xeon).", "melt and quench of the insulator on the channel with PET-MAD, 10 runs (276 atoms): 1,220 to 1,739 s each on 16 vCPUs (AMD EPYC).", "r²SCAN relaxation of the stack in our DFT code, 10 runs (372 atoms): 211 to 527 s each on 16 vCPUs (AMD EPYC, Intel Xeon)."]}